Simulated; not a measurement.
{"formula": "In2SbP", "space_group": "I-42d", "property": "surface energy and band edges", "of": {"face": "(1 0 1)", "terminations": ["half a plane of Sb, with In at 0.69 Å beneath it as cut", "half a plane of Sb, with In at 0.88 Å beneath it as cut"]}, "method": {"name": "r²SCAN+rVV10 on a slab, with HSE06 for the band edges that are marked so", "program": "dft", "known_error": "In our tests on ten faces, ionisation energies were on average 0.4 eV off in HSE06 and 0.8 in r²SCAN, and up to 1.1 and 1.7 too low (MgO), and seven faces' affinities 0.3 and 0.4 eV off on average, and up to 0.9 and 1.2; the surface energy is untested."}, "notes": ["The cut leaves half of one plane on each side, and a face that ends in a whole plane can have very different values.", "The cut breaks 7.0 In–Sb (2.81 Å) and 2.3 In–P (2.57 Å) bonds per nm², for the two new faces together.", "The slab's two sides differ, so its energy and stress are their means, and any pair of numbers is in the order of the terminations.", "The slab is bare and stoichiometric. A learned potential (PET-OMat) chose its cut and starting positions, from which r²SCAN+rVV10 relaxed it, with its middle held. A reconstruction may have been missed.", "The remaining notes are on the crystal's structure and ground state.", "With spin–orbit coupling a gap in r²SCAN+rVV10 is usually too narrow, so it needn't be nearer the real one than the gap without."], "caution": "Some of these results are doubtful; see the notes after them.", "values": {"mean_surface_energy_J_per_m2": 0.79, "ionisation_energy_eV": [4.66, 4.6], "electron_affinity_eV": [4.18, 4.12], "ionisation_energy_hse06_eV": [4.76, 4.7], "electron_affinity_hse06_eV": [4.0, 3.93], "mean_tensile_surface_stress_averaged_over_directions_N_per_m": 1.2, "outer_atoms_move_out_from_slab_middle_A": [{"Sb": -0.12}, {"Sb": -0.22}]}, "structure": {"cell": {"a": 6.208, "c": 12.323}, "sites": [["In", "8d", 0.2835, 0.25, 0.125], ["Sb", "4a", 0, 0, 0], ["P", "4b", 0, 0, 0.5]], "relaxed_in": "r²SCAN+rVV10", "starting_structure": "a calculated one from the Alexandria database", "slab": {"atoms": 64, "thickness_A": 22.2, "surface_cell": {"a": 6.21, "b": 13.8, "gamma": 90.0}}}, "ground_state": {"method": "r²SCAN+rVV10", "program": "dft", "energy_above_hull_meV_per_atom": 22, "magnetic_order": "none"}, "notes_on_the_results": {"notes": ["Relaxing forms new Sb–P bonds of 2.62 Å.", "It moves In atoms by up to 1.2 Å, so the values are of a face that has rearranged, and may no longer end as it was cut.", "The values leave out spin–orbit coupling, which takes the crystal's gap from 0.48 to 0.38 eV, and can move both band edges.", "The remaining notes are on the crystal's structure and ground state.", "In r²SCAN+rVV10, a gap as narrow as this crystal's is often half the real one, or less."]}, "run_times": {"this_property": ["The learned potential PET-OMat, first guess at the structure, which DFT may not use (8 atoms): 9 s on 4 vCPUs (AMD EPYC).", "The learned potential PET-OMat, screening and relaxations of candidate slabs, 4 runs (at most 128 atoms): from 43 s (1 face) to 4.7 min (13 faces) on 16 vCPUs, summing to 7.3 min.", "r²SCAN+rVV10 relaxation in a fixed cell, 4 runs (cell with vacuum): from 19 s (24 atoms, 9 k-points, 4 steps) to 2.6 min (64 atoms, 8 k-points, 8 steps) on 16 vCPUs (AMD EPYC), summing to 5.4 min.", "r²SCAN+rVV10 relaxation in a fixed cell, 2 runs (cell with vacuum): 4 s (24 atoms, 16 k-points, 4 steps) and 5 s (40 atoms, 9 k-points, 6 steps) on one H100 GPU.", "r²SCAN+rVV10 single point, 11 runs: from 17 s (24 atoms, 16 k-points, cell with vacuum) to 4.7 min (64 atoms, 36 k-points, cell with vacuum) on 16 vCPUs, summing to 14 min.", "r²SCAN+rVV10 single point, 4 runs: from 8 s (8 atoms, 128 k-points) to 31 s (24 atoms, 9 k-points, cell with vacuum) on 4 vCPUs (AMD EPYC), summing to 80 s.", "r²SCAN+rVV10 single point with band energies, 3 runs (cell with vacuum): from 44 s (32 atoms, 25 k-points, bands at 16 k-points) to 3.0 min (64 atoms, 15 k-points, bands at 17 k-points) on 16 vCPUs (AMD EPYC), summing to 5.3 min.", "r²SCAN+rVV10 single point with band energies (8 atoms, 75 k-points, bands at 1 k-point): 9 s on 4 vCPUs (AMD EPYC).", "HSE06 single point with band energies (8 atoms, 75 k-points, bands at 1 k-point): 26 s on 16 vCPUs (AMD EPYC).", "HSE06 single point, 3 runs (cell with vacuum): from 7.0 min (24 atoms, 9 k-points) to 58 min (48 atoms, 6 k-points) on 16 vCPUs (AMD EPYC), summing to 74 min.", "Together these used 28 vCPU-hours and 9 s of an H100.", "These runs were for 3 cuts of its faces together."]}}